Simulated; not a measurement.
{"formula": "Cs2Tb6N2Te7", "space_group": "C2/m", "property": "orbital make-up of the electronic states", "method": {"name": "r²SCAN+rVV10, with Löwdin's projections of the states", "program": "our DFT code", "known_error": "In our tests on 61 crystals, our DFT code and VASP agreed within 0.05 eV on a centre and 1 point on a share nine times in ten, but another choice of orbitals often changes a share by 10 to 60% of itself, and typically moves a centre by 0.1 eV, or by 0.3 for an early metal's d and 0.7 for a metal's p."}, "notes": ["Our DFT code projects the states on free atoms' orbitals, made orthogonal by Löwdin's method, and our own script averages over energy, so counts and shares are approximate.", "A shell's centre is the mean energy of the middle 80% of its filled states, over all its element's atoms, and its marks are the means around their 10% and 90% points. Its count includes its share of the bonds, so a formally empty shell has one too.", "What a shell has below the lowest energy that is counted, as in the 2s bands of N, O and F, is left out, so its count can be short.", "Energies are from the valence-band top, and states are counted down to −12 eV, or −17 for Cs 5p and Te 5s. A shell may have gaps between its marks, so its centre is a mean and needn't be a level. Weight in a distant band can pull a mark far out, and the centre too.", "The shares of the highest filled and the lowest empty state are means over any states that are degenerate with them. Those within 0.3 eV can differ, since a flatter band nearby can outweigh that state.", "The rest of the states lies in shells that aren't named, such as most elements' outer s, or in no orbital, as between the atoms. Most metals' empty p shells aren't projected on, so their neighbours' counts and shares take in part of that weight.", "The empty d shell of Cs isn't projected on, so the other atoms' shares take in part of that weight.", "The d shell of Tb is wide enough to take in part of the neighbours' states, so its weight in the filled states can be too high.", "These states are calculated without spin–orbit coupling, which would split Cs 5p and Te 5p.", "The remaining notes are on the crystal's structure and ground state.", "Tb is calculated as trivalent, with its 4f electrons held in the core, so their moment and levels are left out. Its PAW file is pslibrary's, regenerated with an added f projector that was set by agreement with VASP.", "Without spin–orbit coupling, a narrow gap in r²SCAN+rVV10 of a compound of Sb, Te, Hg or Tl can be too wide as well as too narrow.", "With spin–orbit coupling a gap in r²SCAN+rVV10 is usually too narrow, so it needn't be nearer the real one than the gap without.", "The ground state's values with spin–orbit coupling are our DFT code's without it, plus the changes that VASP finds in r²SCAN, since our DFT code can't add it with our PAW files that hold 4f electrons in the core."], "caution": "The crystal's structure or ground state is in some doubt; see the notes after the results.", "structure": {"cell": {"a": 23.922, "b": 4.199, "c": 11.375, "beta": 103.63}, "sites": [["Cs", "4i", 0.0658, 0, 0.6979], ["Tb", "4i", 0.1649, 0, 0.3902], ["Tb", "4i", 0.2155, 0, 0.1298], ["Tb", "4i", 0.4094, 0, 0.863], ["N", "4i", 0.1373, 0, 0.1945], ["Te", "2a", 0, 0, 0], ["Te", "4i", 0.2402, 0, 0.6621], ["Te", "4i", 0.3362, 0, 0.0585], ["Te", "4i", 0.4245, 0, 0.5944]], "relaxed_in": "r²SCAN+rVV10", "starting_structure": "a calculated one from the Materials Project"}, "values": {"filled_shells": {"Cs 5p": {"electrons_per_atom": 6.0, "centre_eV": -8.83, "lower_mark_eV": -9.2, "upper_mark_eV": -8.7}, "Tb 5d": {"electrons_per_atom": 1.8, "centre_eV": -2.52, "lower_mark_eV": -7.5, "upper_mark_eV": -1.3}, "N 2p": {"electrons_per_atom": 4.0, "centre_eV": -2.23, "lower_mark_eV": -3.5, "upper_mark_eV": -1.0}, "Te 5s": {"electrons_per_atom": 1.7, "centre_eV": -10.5, "lower_mark_eV": -10.9, "upper_mark_eV": -9.4}, "Te 5p": {"electrons_per_atom": 4.7, "centre_eV": -1.98, "lower_mark_eV": -3.3, "upper_mark_eV": -0.9}}, "shares_within_0.3_eV_of_the_valence_band_top_percent": {"Te 5p": 86, "N 2p": 7, "Tb 5d": 4, "the rest": 2}, "shares_within_0.3_eV_of_the_conduction_band_bottom_percent": {"Tb 5d": 80, "Te 5p": 10, "Te 5s": 1, "the rest": 8}, "shares_of_the_highest_filled_state_percent": {"Te 5p": 90, "N 2p": 8, "the rest": 1}, "shares_of_the_lowest_empty_state_percent": {"Tb 5d": 83, "Te 5p": 7, "Te 5s": 1, "the rest": 9}}, "ground_state": {"method": "r²SCAN+rVV10", "program": "our DFT code", "energy_above_hull_meV_per_atom": 0, "magnetic_order_without_4f_moments": "none"}, "notes_on_the_results": {"notes": ["The highest energy at which Cs 5p holds most of the states is −8.61 eV, and the next band begins 4.65 eV above that.", "The remaining notes are on the crystal's structure and ground state.", "The ground state's band edges weren't searched for again with spin–orbit coupling, so its gap with that may be too wide."]}, "run_times": {"this_property": ["Our DFT code, r²SCAN+rVV10 single point with density of states (17 atoms, 108 k-points, 980-point k-mesh for the density of states): 2.2 min on 16 vCPUs (AMD EPYC)."]}}